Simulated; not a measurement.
{"formula": "Sc3C", "space_group": "R-3m", "property": "a calculation that gave no result", "of": {"calculation": "small strains"}, "method": {"name": "small strains, for the crystal as relaxed in r²SCAN", "program": "The DFT code for the ground state"}, "notes": ["The remaining notes are on the crystal's structure and ground state.", "r²SCAN can give a metal moments that are too large, or that the real one lacks, and can choose the wrong order."], "structure": {"cell": {"a": 3.321, "c": 25.114}, "sites": [["Sc", "3a", 0, 0, 0], ["Sc", "6c", 0, 0, 0.2155], ["C", "3b", 0, 0, 0.5]], "relaxed_in": "r²SCAN", "starting_structure": "a calculated one from the Alexandria database"}, "ground_state": {"method": "r²SCAN", "program": "dft", "energy_above_hull_meV_per_atom": 78, "magnetic_order": "antiferromagnetic"}, "notes_on_the_results": {"notes": ["A strained cell's electrons did not reach self-consistency."]}, "run_times": {"this_calculation": ["r²SCAN relaxation in a fixed cell for the elastic constants, with its SCF unconverged, 2 runs (8 atoms, 19×19×19 k-mesh, spin-polarised): 6.2 to 13 min each on one H100 GPU.", "r²SCAN relaxation in a fixed cell for the elastic constants, with its SCF unconverged, 2 runs (8 atoms, 19×19×19 k-mesh, spin-polarised): 20 to 25 min each on 16 vCPUs.", "Together these used 12 vCPU-hours and 19 min of an H100."]}}